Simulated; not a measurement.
{"formula": "HoAuSn", "space_group": "F-43m", "property": "effective masses", "method": {"name": "r²SCAN without spin–orbit coupling or phonons, as the bare bands' conductivity masses, averaged over each edge's carriers at 300 K", "program": "Our DFT code and BoltzTraP2 26.3.1", "known_error": "We have no test with 4f electrons in the core, and in our tests on two lead chalcogenides, of whose gaps spin–orbit coupling takes much, masses without it were about four times the measured ones or more."}, "notes": ["The distance to the next band is the least at one k-point, among the states within 0.1 eV of the edge.", "Real 4f levels, which are left out, can lie within the gap, and then take the place of a band edge.", "Spin–orbit coupling splits a degenerate valence top, and in our tests on nine cubic crystals made the holes' density-of-states mass 1.8 times lighter.", "The remaining notes are on the crystal's structure and ground state.", "Ho is calculated as trivalent, with its 4f electrons held in the core, so their moment and levels are left out. Its PAW file is pslibrary's, regenerated with an added f projector that was set by agreement with VASP.", "In an intermetallic compound, boride, carbide or silicide of a transition metal, the gap in r²SCAN can be too wide as well as too narrow.", "With spin–orbit coupling a gap in r²SCAN is usually too narrow, so it needn't be nearer the real one than the gap without.", "The ground state's values with spin–orbit coupling are our DFT code's without it, plus the changes that VASP finds in r²SCAN, since our DFT code can't add it with our PAW files that hold 4f electrons in the core."], "caution": "Some of these results are doubtful; see the notes after them.", "values": {"electron_mass_mₑ": 0.38, "electron_density_of_states_mass_mₑ": 1.4, "effective_density_of_conduction_states_at_300_K_per_cm3": 4.1e+19, "conduction_bottom_at": "X", "distance_to_the_next_conduction_band_eV": 2.15, "hole_mass_mₑ": 0.34, "hole_density_of_states_mass_mₑ": 1.2, "effective_density_of_valence_states_at_300_K_per_cm3": 3.4e+19, "valence_top_at": "Γ", "distance_to_the_next_valence_band_eV": 0.0}, "structure": {"cell": {"a": 6.657}, "sites": [["Ho", "4a", 0, 0, 0], ["Au", "4c", 0.25, 0.25, 0.25], ["Sn", "4b", 0.5, 0.5, 0.5]], "relaxed_in": "r²SCAN", "starting_structure": "a measured one from the Crystallography Open Database"}, "ground_state": {"method": "r²SCAN", "program": "our DFT code", "energy_above_hull_meV_per_atom": 0, "magnetic_order_without_4f_moments": "none"}, "notes_on_the_results": {"notes": ["Spin–orbit coupling, which is left out, takes much of r²SCAN's gap, so the real masses may be far from these, and even several times lighter.", "Three bands meet at the valence top."]}, "run_times": {"this_property": ["Our DFT code, r²SCAN single point with band energies, 6 runs (3 atoms, 7×7×7 k-mesh): from 7 s (bands at 35 k-points) to 13 s (bands at 320 k-points) on 4 vCPUs (AMD EPYC), summing to 60 s.", "BoltzTraP2, band interpolation and Boltzmann transport (3 atoms, 4 bands, 533 irreducible k-points): 29 s on 4 vCPUs (Intel Xeon).", "Together these used 5.9 vCPU-minutes."]}}